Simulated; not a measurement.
{"formula": "YMgPt4Al2", "space_group": "R-3m", "property": "orbital make-up of the electronic states", "method": {"name": "r²SCAN, with Löwdin's projections of the states", "program": "our DFT code", "known_error": "In our tests on 61 crystals, our DFT code and VASP agreed within 0.05 eV on a centre and 1 point on a share nine times in ten, but another choice of orbitals often changes a share by 10 to 60% of itself, and typically moves a centre by 0.1 eV, or by 0.3 for an early metal's d and 0.7 for a metal's p."}, "notes": ["Our DFT code projects the states on free atoms' orbitals, made orthogonal by Löwdin's method, and our own script averages over energy, so counts and shares are approximate.", "A shell's centre is the mean energy of the middle 80% of its filled states, over all its element's atoms, and its marks are the means around their 10% and 90% points. Its count includes its share of the bonds, so a formally empty shell has one too.", "Energies are from the Fermi level, and states are counted down to −12 eV, or −17 for Y 4d and Al 3p. A shell may have gaps between its marks, so its centre is a mean and needn't be a level. Weight in a distant band can pull a mark far out, and the centre too.", "Densities of states are of both spins, and are converged to about 5%, except beside narrow peaks and in dips. Those at the Fermi level are averaged over about 0.1 eV, so beside a steep edge they take in its tail.", "The rest of the states lies in shells that aren't named, such as most elements' outer s, or in no orbital, as between the atoms. Most metals' empty p shells aren't projected on, so their neighbours' counts and shares take in part of that weight.", "The d shell of Y is wide enough to take in part of the neighbours' states, so its weight in the filled states and at the Fermi level can be too high.", "These states are calculated without spin–orbit coupling, which would split Pt 5d."], "values": {"filled_shells": {"Y 4d": {"electrons_per_atom": 1.9, "centre_eV": -2.45, "lower_mark_eV": -5.8, "upper_mark_eV": -0.3}, "Pt 5d": {"electrons_per_atom": 9.1, "centre_eV": -3.61, "lower_mark_eV": -5.5, "upper_mark_eV": -1.9}, "Al 3p": {"electrons_per_atom": 2.3, "centre_eV": -3.92, "lower_mark_eV": -7.0, "upper_mark_eV": -0.6}}, "states_at_the_fermi_level_per_eV_per_atom": 0.43, "mean_states_per_eV_per_atom_in_ranges_from_the_fermi_level": {"−1.5 to 0 eV": 0.4, "−0.3 to 0 eV": 0.39, "0 to 0.3 eV": 0.33, "0 to 1.5 eV": 0.32}, "shares_at_the_fermi_level_percent": {"Al 3p": 24, "Y 4d": 23, "Pt 5d": 23, "the rest": 30}, "states_at_the_fermi_level_per_eV_per_atom_of_its_element": {"Y 4d": 0.81, "Pt 5d": 0.2, "Al 3p": 0.41}}, "structure": {"cell": {"a": 4.289, "c": 25.534}, "sites": [["Y", "3a", 0, 0, 0], ["Mg", "3b", 0, 0, 0.5], ["Pt", "6c", 0, 0, 0.1311], ["Pt", "6c", 0, 0, 0.4004], ["Al", "6c", 0, 0, 0.24]], "relaxed_in": "r²SCAN", "starting_structure": "a calculated one from the Alexandria database"}, "ground_state": {"method": "r²SCAN", "program": "our DFT code", "energy_above_hull_meV_per_atom": 84, "magnetic_order": "none"}, "notes_on_the_results": {"notes": ["Within 1.5 eV of the Fermi level the density of states, per eV and atom and averaged over about 0.1 eV, is highest (0.57) at the lower end of that range. Within 1.5 eV of the Fermi level it is lowest (0.20) at +0.70 eV."]}, "run_times": {"this_property": ["Our DFT code, r²SCAN single point with density of states (8 atoms, 10×10×10 k-mesh, 18×18×18 k-mesh for the density of states): 13 s on 16 vCPUs (AMD EPYC)."]}}